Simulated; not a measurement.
{"formula": "SrLa2Ru", "space_group": "R-3m", "property": "Mössbauer parameters", "of": {"nucleus": "99Ru"}, "method": {"name": "r²SCAN", "program": "dft", "known_error": "In our tests its isomer shifts missed 11 measured ones by 0.06 mm/s on average, of a range of 1.9."}, "notes": ["The parameters are for atoms at rest. Velocities are for the γ ray of 89.4 keV. The coupling is eQVzz, for the excited level's tabulated quadrupole moment Q of +231 mb (Stone, IAEA, INDC(NDS)-0833, 2021).", "The isomer shift is against Ru metal, from the density at the nucleus by a straight line that is fitted to the measured shifts of 11 sites. Four of those are complex ions, which we calculated in salts of our own choice. We haven't compared this nucleus's calculated couplings with measured ones."], "values": {"sites": {"Ru": {"isomer_shift_mm_per_s": 0.39, "quadrupole_coupling_mm_per_s": -0.2, "Vzz_1e21_V_per_m2": -2.58, "asymmetry": 0, "Vzz_axis": "along c"}}}, "structure": {"cell": {"a": 4.194, "c": 30.366}, "sites": [["Sr", "3a", 0, 0, 0], ["La", "6c", 0, 0, 0.2153], ["Ru", "3b", 0, 0, 0.5]], "relaxed_in": "r²SCAN", "starting_structure": "a calculated one from the Alexandria database"}, "ground_state": {"method": "r²SCAN", "program": "dft", "energy_above_hull_meV_per_atom": 76, "magnetic_order": "none"}, "notes_on_the_results": {"notes": ["By Löwdin's projections, Ru's d orbitals hold 7.62 electrons, and dxy + dx²−y² − (dxz + dyz)/2 − dz² is −0.02, with z along the axis of Vzz. These counts move charge from anions to cations, so they compare only between sites with like neighbours, and to about 0.03 electron. A positive imbalance makes Vzz more positive, but uneven p orbitals, which aren't counted, often outweigh it."]}, "run_times": {"this_property": ["r²SCAN single point with electric field gradients, 2 runs (4 atoms): 13 s (3,267 k-points) and 41 s (7,744 k-points) on 16 vCPUs (Intel Xeon).", "r²SCAN single point (4 atoms, 1,728 k-points): 22 s on 4 vCPUs (Intel Xeon).", "Together these used 16 vCPU-minutes."]}}